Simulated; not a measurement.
{"series": "Permittivity and gap: perovskite ATiO₃ with 6 Pb for A in 8 formula units, with its cations in a quasi-random order, stress-free", "what_changes": "A", "about": "These values are gathered from the members' own records, and the series may have further members that aren't given here. A pair of members is compared in the methods that have both. The methods disagree on it if two put it in opposite orders, each by more than any stated margin, and it's otherwise too close to tell if one is within that margin. Signs are counted likewise. A percentage is null where the mean size is within the margin. Agreement between methods doesn't show that they're right.", "quantities": [{"quantity": "1000 over the mean static permittivity", "methods_and_checks": [{"for": ["Ba"], "about": "DFT in VASP at 0 K, in small ordered cells, from structures that the learned potential PET-MAD proposed. Each functional has its own relaxations. A ferroelectric cell's permittivity is that of one frozen domain. So a dopant or strain that makes it more polar can lower it here, and yet raise it at room temperature, by bringing the Curie point nearer. No such permittivity has a check against measurements. Of the checks against measurements that bear on such cells, r²SCAN+rVV10 passed 2 and missed 3, as the members' records say. It missed the check of changes with doping and alloying. A doped cell is one arrangement in one shape of cell, either of which can decide the sign of a change."}, {"for": ["Ca"], "about": "DFT in VASP at 0 K, in small ordered cells, from structures that the learned potential PET-MAD proposed. Each functional has its own relaxations. A ferroelectric cell's permittivity is that of one frozen domain. So a dopant or strain that makes it more polar can lower it here, and yet raise it at room temperature, by bringing the Curie point nearer. No such permittivity has a check against measurements. Of the checks against measurements that bear on such cells, r²SCAN+rVV10 passed 2 and missed 3, as the members' records say. It missed the check of changes with doping and alloying. A doped cell is one arrangement in one shape of cell, either of which can decide the sign of a change. Undoped CaTiO₃'s permittivity in r²SCAN+rVV10 is about 290 to 590 along its axes, against a measured 170 at room temperature (quoted by Železný and others)."}, {"for": ["Sr"], "about": "DFT in VASP at 0 K, in small ordered cells, from structures that the learned potential PET-MAD proposed. Each functional has its own relaxations. A ferroelectric cell's permittivity is that of one frozen domain. So a dopant or strain that makes it more polar can lower it here, and yet raise it at room temperature, by bringing the Curie point nearer. No such permittivity has a check against measurements. Of the checks against measurements that bear on such cells, r²SCAN+rVV10 passed 2 and missed 3, as the members' records say. It missed the check of changes with doping and alloying. A doped cell is one arrangement in one shape of cell, either of which can decide the sign of a change. Undoped SrTiO₃ is slightly ferroelectric here in r²SCAN+rVV10 and PBEsol, but not in the LDA, so a change that undoes this can raise its permittivity. The real crystal isn't polar even when cold, because of its ions' quantum motion, which is left out here."}], "members": [{"member": "Ba", "note": "As the cell repeats, its remaining Ba atoms form endless rows of sites under 4 Å apart. By formal charges, its ions' shifts give a polarisation in µC/cm² of 49.2 in r²SCAN+rVV10, 49.5 in PBEsol and 40.6 in the LDA. Its own record lists a doubt.", "r²SCAN+rVV10": 10.1, "PBEsol": 9.6, "LDA": 5.3}, {"member": "Ca", "note": "As the cell repeats, its remaining Ca atoms form endless rows of sites under 4 Å apart. By formal charges, its ions' shifts give a polarisation in µC/cm² of 68.6 in r²SCAN+rVV10, 76.4 in PBEsol and 55.6 in the LDA. Its own record lists a doubt.", "r²SCAN+rVV10": 21.9, "PBEsol": 25.4, "LDA": 13.5}, {"member": "Sr", "note": "As the cell repeats, its remaining Sr atoms form endless rows of sites under 4 Å apart. By formal charges, its ions' shifts give a polarisation in µC/cm² of 47.3 in r²SCAN+rVV10, 48.8 in PBEsol and 40.6 in the LDA. Its own record lists a doubt.", "r²SCAN+rVV10": 8.8, "PBEsol": 9.0, "LDA": 5.1}], "agreement": {"margin": 0.4, "all methods": {"on_each_member's_sign": {"agree": 3, "disagree": 0}, "on_each_pair's_order": {"agree": 2, "disagree": 0, "too_close_to_tell": 1}}, "PBEsol against r²SCAN+rVV10": {"on_each_member's_sign": {"agree": 3, "disagree": 0}, "on_each_pair's_order": {"agree": 3, "disagree": 0}, "mean_difference": 1.07, "mean_absolute_difference_as_percent_of_the_mean_size": 10.3, "mean_absolute_difference_in_changes_between_members_as_percent_of_their_mean_size": 30.5}, "LDA against r²SCAN+rVV10": {"on_each_member's_sign": {"agree": 3, "disagree": 0}, "on_each_pair's_order": {"agree": 2, "disagree": 0, "too_close_to_tell": 1}, "mean_difference": -5.63, "mean_absolute_difference_as_percent_of_the_mean_size": 41.4, "mean_absolute_difference_in_changes_between_members_as_percent_of_their_mean_size": 35.9}}}, {"quantity": "the permittivity between fields of ±1 MV/cm along the most polarisable axis", "methods_and_checks": ["DFT in VASP at 0 K, in small ordered cells, from structures that the learned potential PET-MAD proposed. Each functional has its own relaxations. Of the checks against measurements that bear on such cells, r²SCAN+rVV10 passed none and missed 1, as the members' records say. A doped cell is one arrangement in one shape of cell, either of which can decide the sign of a change."], "members": [{"member": "Ba", "note": "As the cell repeats, its remaining Ba atoms form endless rows of sites under 4 Å apart. Its own record lists a doubt.", "r²SCAN+rVV10": 129.0, "PBEsol": 135.0, "LDA": 221.0}, {"member": "Ca", "note": "As the cell repeats, its remaining Ca atoms form endless rows of sites under 4 Å apart. Its own record lists a doubt.", "r²SCAN+rVV10": 57.8, "PBEsol": 50.0, "LDA": 92.6}, {"member": "Sr", "note": "As the cell repeats, its remaining Sr atoms form endless rows of sites under 4 Å apart. Its own record lists a doubt.", "r²SCAN+rVV10": 148.0, "PBEsol": 145.0, "LDA": 233.0}], "agreement": {"margin": 4.3, "all methods": {"on_each_member's_sign": {"agree": 3, "disagree": 0}, "on_each_pair's_order": {"agree": 3, "disagree": 0}}, "PBEsol against r²SCAN+rVV10": {"on_each_member's_sign": {"agree": 3, "disagree": 0}, "on_each_pair's_order": {"agree": 3, "disagree": 0}, "mean_difference": -1.6, "mean_absolute_difference_as_percent_of_the_mean_size": 5.0, "mean_absolute_difference_in_changes_between_members_as_percent_of_their_mean_size": 15.3}, "LDA against r²SCAN+rVV10": {"on_each_member's_sign": {"agree": 3, "disagree": 0}, "on_each_pair's_order": {"agree": 3, "disagree": 0}, "mean_difference": 70.6, "mean_absolute_difference_as_percent_of_the_mean_size": 63.3, "mean_absolute_difference_in_changes_between_members_as_percent_of_their_mean_size": 63.4}}}, {"quantity": "the gap, in eV", "methods_and_checks": ["DFT in VASP at 0 K, in small ordered cells, from structures that the learned potential PET-MAD proposed. Each functional has its own relaxations, but for the hybrids and any G₀W₀, which are on the r²SCAN+rVV10 structures. Of the checks against measurements that bear on such cells, HSE06 passed 1 and missed none, as the members' records say. A doped cell is one arrangement in one shape of cell, either of which can decide the sign of a change."], "members": [{"member": "Ba", "note": "As the cell repeats, its remaining Ba atoms form endless rows of sites under 4 Å apart. Its own record lists a doubt.", "r²SCAN+rVV10": 2.01, "PBEsol": 1.65, "LDA": 1.49, "HSE06": 2.89, "dielectric-dependent hybrid": 2.81}, {"member": "Ca", "note": "As the cell repeats, its remaining Ca atoms form endless rows of sites under 4 Å apart. Its own record lists a doubt.", "r²SCAN+rVV10": 2.32, "PBEsol": 2.01, "LDA": 1.65, "HSE06": 3.25, "dielectric-dependent hybrid": 3.21}, {"member": "Sr", "note": "As the cell repeats, its remaining Sr atoms form endless rows of sites under 4 Å apart. Its own record lists a doubt.", "r²SCAN+rVV10": 1.98, "PBEsol": 1.62, "LDA": 1.48, "HSE06": 2.86, "dielectric-dependent hybrid": 2.77}], "agreement": {"margin": 0.02, "all methods": {"on_each_member's_sign": {"agree": 3, "disagree": 0}, "on_each_pair's_order": {"agree": 2, "disagree": 0, "too_close_to_tell": 1}}, "PBEsol against r²SCAN+rVV10": {"on_each_member's_sign": {"agree": 3, "disagree": 0}, "on_each_pair's_order": {"agree": 3, "disagree": 0}, "mean_difference": -0.343, "mean_absolute_difference_as_percent_of_the_mean_size": 16.3, "mean_absolute_difference_in_changes_between_members_as_percent_of_their_mean_size": 14.7}, "LDA against r²SCAN+rVV10": {"on_each_member's_sign": {"agree": 3, "disagree": 0}, "on_each_pair's_order": {"agree": 2, "disagree": 0, "too_close_to_tell": 1}, "mean_difference": -0.563, "mean_absolute_difference_as_percent_of_the_mean_size": 26.8, "mean_absolute_difference_in_changes_between_members_as_percent_of_their_mean_size": 50.0}, "HSE06 against r²SCAN+rVV10": {"on_each_member's_sign": {"agree": 3, "disagree": 0}, "on_each_pair's_order": {"agree": 3, "disagree": 0}, "mean_difference": 0.897, "mean_absolute_difference_as_percent_of_the_mean_size": 42.6, "mean_absolute_difference_in_changes_between_members_as_percent_of_their_mean_size": 14.7}, "dielectric-dependent hybrid against r²SCAN+rVV10": {"on_each_member's_sign": {"agree": 3, "disagree": 0}, "on_each_pair's_order": {"agree": 3, "disagree": 0}, "mean_difference": 0.827, "mean_absolute_difference_as_percent_of_the_mean_size": 39.3, "mean_absolute_difference_in_changes_between_members_as_percent_of_their_mean_size": 29.4}}}]}